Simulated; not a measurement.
{"formula": "Ca3Ag7Zn4", "space_group": "C2/m", "property": "electric field gradients and quadrupole couplings", "method": {"name": "r²SCAN", "program": "dft", "known_error": "In our tests on 74 crystals, 83 quadrupole couplings of various elements lay typically 10% from the measured ones, and within 25% four times in five, though small ones can be far off."}, "notes": ["The gradients are for atoms at rest. Vzz is the tensor's principal value of largest size. A coupling is the size of eQVzz/h, for the isotope's tabulated quadrupole moment Q (Stone, IAEA, INDC(NDS)-0833, 2021). A site's number counts its element's sites in the structure's order."], "caution": "Some of these results are doubtful; see the notes after them.", "structure": {"cell": {"a": 16.271, "b": 4.445, "c": 9.447, "beta": 124.86}, "sites": [["Ca", "2a", 0, 0, 0], ["Ca", "4i", 0.3103, 0, 0.3153], ["Ag", "2c", 0, 0, 0.5], ["Ag", "4i", 0.1368, 0, 0.4067], ["Ag", "4i", 0.3173, 0, 0.9634], ["Ag", "4i", 0.4996, 0, 0.2867], ["Zn", "4i", 0.1236, 0, 0.8409], ["Zn", "4i", 0.3292, 0, 0.6968]], "relaxed_in": "r²SCAN", "starting_structure": "a calculated one from the Alexandria database"}, "values": {"sites": {"Ca1": {"Vzz_1e21_V_per_m2": 1.05, "asymmetry": 0.96, "isotope": "43Ca", "quadrupole_coupling_size_MHz": 1.04, "highest_NQR_line_MHz": 0.201}, "Ca2": {"Vzz_1e21_V_per_m2": -1.13, "asymmetry": 0.41, "isotope": "43Ca", "quadrupole_coupling_size_MHz": 1.11, "highest_NQR_line_MHz": 0.235}, "Ag1": {"Vzz_1e21_V_per_m2": -3.7, "asymmetry": 0.03}, "Ag2": {"Vzz_1e21_V_per_m2": 5.98, "asymmetry": 0.12}, "Ag3": {"Vzz_1e21_V_per_m2": -5.25, "asymmetry": 0.41}, "Ag4": {"Vzz_1e21_V_per_m2": 5.24, "asymmetry": 0.52}, "Zn1": {"Vzz_1e21_V_per_m2": 3.38, "asymmetry": 0.26, "Vzz_axis": "at 70° to its shortest bond (to Ag)", "isotope": "67Zn", "quadrupole_coupling_size_MHz": 9.98, "highest_NQR_line_MHz": 2.96}, "Zn2": {"Vzz_1e21_V_per_m2": -3.16, "asymmetry": 0.59, "Vzz_axis": "at 59° to its shortest bond (to Ag)", "isotope": "67Zn", "quadrupole_coupling_size_MHz": 9.33, "highest_NQR_line_MHz": 2.64}}}, "ground_state": {"method": "r²SCAN", "program": "dft", "energy_above_hull_meV_per_atom": 16, "magnetic_order": "none"}, "notes_on_the_results": {"notes": ["At Zn1, a coarser mesh of k-points changes the gradient by 6%.", "At Ca1, Ca2, Ag1, Ag2, Ag3 and Ag4, a coarser mesh of k-points may change the gradient by up to a quarter, or by 0.04 × 10²¹ V/m² where it is small.", "Where the asymmetry is near 1, Vzz's sign and axis say little."]}, "run_times": {"this_property": ["r²SCAN single point with electric field gradients, 2 runs (14 atoms): 27 s (675 k-points) and 29 s (324 k-points) on 16 vCPUs (AMD EPYC)."]}}